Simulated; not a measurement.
{"reaction": "Hf(MeCp)2Me(OMe) → Hf(MeCp)2Me + OMe", "what": "Loss of OMe from methoxo(methyl)bis(methylcyclopentadienyl)hafnium as a radical, in the gas", "ligands": {"MeCp": "methylcyclopentadienyl", "Me": "methyl", "OMe": "methoxo"}, "about": "Each species is calculated as one uncharged molecule in vacuum, in its lowest form found, whatever its form in a real solid, liquid or vapour. Molecules are chosen to fill series, and some have never been made.", "method": {"program": "The DFT code, in Gaussian basis sets, with all electrons and scalar relativity (X2C).", "structures": "Shapes, conformers and spins were searched with the learned potential OrbMol-v2. The lowest few of each spin were then relaxed in PBE0-D3(BJ), which also gave the harmonic vibrations. That used x2c-TZVPPall on C and H, and the energies' basis on other atoms.", "energies": "Single points on those structures, each with a search for lower electronic states, in x2c-TZVPPall (quadruple zeta from K on) with added diffuse functions, and with no counterpoise correction. Open shells are unrestricted, and so is a singlet where that lowers it. Each species has the spin that is lowest in ωB97M-V, which is the main method. ωB97M(2) is a double hybrid. Its second-order term can fail badly for a partly filled d shell, above all in the first row.", "thermal_terms": "An ideal gas at 1 bar, of rigid rotors with PBE0-D3(BJ)'s unscaled harmonic vibrations. The entropy of modes under about 100 cm⁻¹ is damped by Grimme's formula. Only one conformer counts, so entropies and free energies of floppy molecules are rough. All the methods share these terms, and the spin–orbit shift.", "charges_and_bond_orders": "Intrinsic charges and spin populations come from the DFT code's own form of intrinsic atomic orbitals, and bond orders are Wiberg–Mayer indices in similar orbitals.", "spin_orbit_coupling": "Its shift is that of self-consistent two-component PBE0, in a triple-zeta basis with spin–orbit core potentials on heavy atoms. A light degenerate radical has its first-order lowering instead, and a free F, Cl or Br atom has its hydride's shift plus that lowering (an atom's from the DFT code's built-in PBE atom)."}, "check_against_measurements": "This reaction counts as unchecked, as the check had too few cases like it. On 30 measured transition metals' bond enthalpies (nearly all to F, Cl or methyl, and none of them to Zr or Hf), ωB97M-V is off by a mean of 18 kJ/mol (4.8%), and passes the marks that were set beforehand.", "check_of_the_search": "Of 139 random reactions that were searched again, with 2.5 times the effort and other random starts, 0 of 263 species and 2 of 32 saddles came out over 4 kJ/mol lower. The largest fall in a barrier was 41 kJ/mol (13%). The reaction enthalpies moved by a mean of 0.1 kJ/mol (0.04%). That leaves out 1 whose repeat hadn't ended.", "products_less_reactants": {"enthalpy_at_298_K_kJ_per_mol": {"ωB97M-V": 444.7, "PBE0-D3(BJ)": 423.2, "r²SCAN-D4": 426.0, "ωB97M(2)": 452.1}, "agreement": "The 4 values agree on its sign. They span 29 kJ/mol, or 7% of ωB97M-V's.", "no_value": {"CCSD(T)": "A run failed, or lacked memory."}, "its_parts_kJ_per_mol": {"ωB97M-V electronic energy": 462.1, "spin–orbit shift": -1.1, "PBE0-D3(BJ) zero-point energy": -19.1, "heating to 298 K": 2.8}, "PBE0-D3(BJ)_entropy_at_298_K_J_per_mol_K": 185, "ωB97M-V_Gibbs_energy_at_1_bar_kJ_per_mol": {"298 K": 389, "500 K": 352, "700 K": 314}, "D3(BJ)_dispersion's_part_of_PBE0's_value_kJ_per_mol": 18.0}, "the_broken_bond_in_PBE0-D3(BJ)": {"ligand": "OMe", "distances_Å": {"Hf–O": 1.934}, "bond_order": 0.99, "relaxed_force_constant_N_per_m": 313, "ligand's_intrinsic_charge_e": -0.36, "ligand's_Bader_charge_e": -0.66, "electronic_energy_to_part_the_unrelaxed_fragments_kJ_per_mol": 491, "their_relaxation_afterwards_kJ_per_mol": {"the rest": -47, "the ligand": -4}}, "ceilings_on_the_rate": {"method": "A rough ceiling, as no path was searched: the equilibrium constant, times the rate at which the two products would rejoin if every collision of hard spheres 5 Å across did so, and at most kT/h. A barrier to rejoining, a change of spin or the need to line up makes the real rate lower, perhaps by powers of ten. It's the forward rate alone, in the high-pressure limit, so a small molecule at a reactor's pressure can be far slower, and a surface far faster. The rates aren't checked against measurements, and an error of 10 kJ/mol changes one 8-fold at 300 °C. The methods share their entropies, whose error can be tenfold too, and isn't in the spread.", "200 °C": {"log10_of_the_rate_per_s": {"ωB97M-V": -29.5, "PBE0-D3(BJ)": -27.1, "r²SCAN-D4": -27.4, "ωB97M(2)": -30.3}, "spread_across_methods_in_powers_of_ten": 3.2, "in_ωB97M-V": {"set_by": "the products' parting", "ΔH_kJ_per_mol": 444, "log10_of_the_prefactor_of_exp(−ΔH/RT)_per_s": 19.5}}, "300 °C": {"log10_of_the_rate_per_s": {"ωB97M-V": -21.0, "PBE0-D3(BJ)": -19.0, "r²SCAN-D4": -19.3, "ωB97M(2)": -21.7}, "spread_across_methods_in_powers_of_ten": 2.6, "in_ωB97M-V": {"set_by": "the products' parting", "ΔH_kJ_per_mol": 443, "log10_of_the_prefactor_of_exp(−ΔH/RT)_per_s": 19.4}}, "400 °C": {"log10_of_the_rate_per_s": {"ωB97M-V": -15.0, "PBE0-D3(BJ)": -13.3, "r²SCAN-D4": -13.5, "ωB97M(2)": -15.6}, "spread_across_methods_in_powers_of_ten": 2.2, "in_ωB97M-V": {"set_by": "the products' parting", "ΔH_kJ_per_mol": 443, "log10_of_the_prefactor_of_exp(−ΔH/RT)_per_s": 19.3}}}, "species": [{"species": "Hf(MeCp)2Me(OMe)", "name": "methoxo(methyl)bis(methylcyclopentadienyl)hafnium", "formula": "C14H20HfO", "spin": "singlet", "starts_relaxed": {"by the learned potential": 32, "by DFT, until clearly higher": 2}, "in_PBE0-D3(BJ)": {"bonds_to_the_centre": [{"ligand": "MeCp", "count": 1, "binds": "by 5 of its 5 possible donor atoms", "distances_Å": {"Hf–C": [2.508, 2.51, 2.52, 2.522, 2.525]}, "sum_of_those_bonds'_orders": 1.16, "ligand's_intrinsic_charge_e": -0.29}, {"ligand": "MeCp", "count": 1, "binds": "by 5 of its 5 possible donor atoms", "distances_Å": {"Hf–C": [2.5, 2.523, 2.529, 2.535, 2.554]}, "sum_of_those_bonds'_orders": 1.14, "ligand's_intrinsic_charge_e": -0.3}, {"ligand": "Me", "count": 1, "distances_Å": {"Hf–C": 2.26}, "bond_order": 0.82, "relaxed_force_constant_N_per_m": 170, "ligand's_intrinsic_charge_e": -0.39}, {"ligand": "OMe", "count": 1, "distances_Å": {"Hf–O": 1.934}, "bond_order": 0.99, "relaxed_force_constant_N_per_m": 313, "ligand's_intrinsic_charge_e": -0.36}], "angles_degrees": {"C–Hf–MeCp": [104, 105], "C–Hf–O": [97], "MeCp–Hf–MeCp": [130], "MeCp–Hf–O": [107, 109]}, "centre's_charge_e": {"intrinsic": 1.33, "Bader": 2.29}, "dipole_moment_D": 2.04, "highest_filled_level_eV": -6.29, "orbital_gap_eV": 6.01, "zero_point_energy_kJ_per_mol": 790.4, "entropy_at_298_K_J_per_mol_K": 582, "strongest_harmonic_infrared_bands_[cm⁻¹,km/mol]": [[811, 141], [822, 84], [1224, 367], [2979, 123], [3051, 102]], "atoms_Å": "Hf 0.000 0.000 0.000; C 2.431 -0.615 0.109; C 1.762 -1.563 0.911; C 1.928 -1.745 2.382; C 0.950 -2.336 0.046; C 1.121 -1.867 -1.270; C 2.034 -0.794 -1.234; H 3.131 0.123 0.471; H 0.998 -2.056 2.857; H 2.259 -0.822 2.861; H 2.678 -2.512 2.593; H 0.292 -3.135 0.352; H 0.623 -2.244 -2.148; H 2.366 -0.215 -2.081; C 0.967 2.083 0.989; C -0.403 2.140 1.335; C -0.972 2.070 2.710; C -1.127 2.266 0.137; C -0.213 2.337 -0.942; C 1.083 2.240 -0.415; H 1.783 1.994 1.690; H -0.298 1.550 3.392; H -1.924 1.540 2.711; H -1.139 3.074 3.108; H -2.204 2.282 0.055; H -0.473 2.430 -1.985; H 2.003 2.256 -0.978; C -1.355 -0.337 -1.777; H -1.679 -1.383 -1.809; H -0.898 -0.114 -2.747; H -2.256 0.278 -1.695; C -1.746 -1.641 2.180; O -1.209 -0.683 1.346; H -1.254 -2.616 2.062; H -2.812 -1.782 1.966; H -1.654 -1.343 3.232"}}, {"species": "Hf(MeCp)2Me", "name": "methylbis(methylcyclopentadienyl)hafnium", "formula": "C13H17Hf", "spin": "doublet", "⟨S²⟩_in_ωB97M-V": 0.752, "starts_relaxed": {"by the learned potential": 32, "by DFT, until clearly higher": 2}, "in_PBE0-D3(BJ)": {"bonds_to_the_centre": [{"ligand": "MeCp", "count": 2, "binds": "by 5 of its 5 possible donor atoms", "distances_Å": {"Hf–C": [2.444, 2.451, 2.47, 2.483, 2.515]}, "sum_of_those_bonds'_orders": 1.33, "ligand's_intrinsic_charge_e": -0.31}, {"ligand": "Me", "count": 1, "distances_Å": {"Hf–C": 2.256}, "bond_order": 0.78, "relaxed_force_constant_N_per_m": 165, "ligand's_intrinsic_charge_e": -0.43}], "angles_degrees": {"C–Hf–MeCp": [110, 111], "MeCp–Hf–MeCp": [139]}, "centre's_charge_e": {"intrinsic": 1.05, "Bader": 1.83}, "centre's_intrinsic_spin_population": 0.9, "dipole_moment_D": 1.1, "highest_filled_level_eV": -4.02, "orbital_gap_eV": 2.94, "zero_point_energy_kJ_per_mol": 675.8, "entropy_at_298_K_J_per_mol_K": 534, "strongest_harmonic_infrared_bands_[cm⁻¹,km/mol]": [[786, 101], [866, 62], [1164, 36], [3046, 64], [3107, 48]], "atoms_Å": "Hf 0.000 0.000 0.000; C -1.696 -1.379 -1.178; C -1.069 -2.259 -0.275; C -1.713 -2.961 0.872; C 0.288 -2.362 -0.661; C 0.483 -1.571 -1.818; C -0.742 -0.938 -2.132; H -2.727 -1.066 -1.127; H -0.984 -3.201 1.646; H -2.168 -3.899 0.541; H -2.498 -2.352 1.322; H 1.032 -2.975 -0.173; H 1.410 -1.455 -2.358; H -0.934 -0.297 -2.977; C 1.798 1.514 -0.811; C 1.093 2.258 0.162; C 0.344 3.526 -0.072; C 1.259 1.596 1.397; C 2.072 0.448 1.198; C 2.420 0.417 -0.173; H 1.865 1.764 -1.859; H 0.996 4.389 0.089; H -0.503 3.621 0.608; H -0.033 3.580 -1.094; H 0.817 1.904 2.332; H 2.418 -0.232 1.961; H 3.033 -0.330 -0.652; C -1.711 0.643 1.322; H -1.802 1.729 1.425; H -2.701 0.253 1.072; H -1.472 0.267 2.330"}}, {"species": "OMe", "name": "methoxyl radical", "formula": "CH3O", "smiles": "C[O]", "spin": "doublet", "⟨S²⟩_in_ωB97M-V": 0.754}], "run_times": ["search over shapes, conformers and spins, with the learned potential OrbMol-v2, 3 runs (5 to 36 atoms): 16 to 341 s each on 4 vCPUs (AMD EPYC).", "PBE0-D3(BJ) relaxations and vibrations, in the DFT code, 2 runs (31 to 36 atoms): 747 to 785 s each on 16 vCPUs (AMD EPYC).", "single points in four functionals, with PBE0's charges and bond orders, in the DFT code, 2 runs (31 to 36 atoms): 213 to 351 s each on 16 vCPUs (AMD EPYC).", "PBE0-D3(BJ) relaxations and vibrations, in the DFT code (5 atoms): 26 s on 4 vCPUs (AMD EPYC).", "single points in four functionals, with PBE0's charges and bond orders, in the DFT code (5 atoms): 17 s on 4 vCPUs (AMD EPYC).", "PBE0 single points without and with spin–orbit coupling, in the DFT code, 2 runs (31 to 36 atoms): 19 to 115 s each on 16 vCPUs (AMD EPYC).", "CCSD(T) in a triple-zeta basis, and MP2 in a quadruple-zeta one, in the DFT code (36 atoms): 155 s on one H200.", "CCSD(T), not tried on CPUs once it had given no value on a GPU: 1 s on 4 vCPUs (AMD EPYC).", "PBE0 single points without and with spin–orbit coupling, in the DFT code (5 atoms): 7 s on 4 vCPUs (AMD EPYC).", "CCSD(T) in a triple-zeta basis, and MP2 in a quadruple-zeta one, in the DFT code (5 atoms): 16 s on 4 vCPUs (AMD EPYC).", "PBE0-D3(BJ) single points of the two unrelaxed fragments, in the DFT code (31 atoms): 17 s on 16 vCPUs (AMD EPYC)."]}